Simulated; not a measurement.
{"formula": "Sr2ZnO3", "space_group": "Pnma", "property": "point defect", "of": {"defect": "Li on Zn's site"}, "method": {"name": "DD-RSH-CAM supercell at one k-point, with the atoms held where r²SCAN left them after a search in PBEsol, and corrected for its size", "program": "VASP 6.6.1, with our DFT code for the band gap and the permittivities, and pydefect 0.10.1 for the correction", "known_error": "Four deep acceptors' levels were 0.4 to 1.2 eV deeper than measured."}, "notes": ["Charges from +1 to −1 were calculated, in a supercell of 96 atoms whose images lie 10.0 Å apart. There, at one mean-value k-point, away from Γ, VASP relaxed ten defect structures with PBEsol, and then, with r²SCAN, the best at each charge that the defect held. A relaxation stops, often at its first step in the second functional, once it is predicted to gain under 4 meV more in the first or 8 meV in the second, and that gain is counted. One that runs out of steps may have up to 50 meV left. The size correction (after Kumagai and Oba) uses a static permittivity of 12.6 to 13.7 by axis.", "VASP then ran DD-RSH-CAM on four of the defect's structures and on the perfect cell, with the atoms held. Those are the states that were stable in r²SCAN or might become so, and the hybrid hasn't tested any other charge. The valence-band top is the perfect cell's highest level, moved by r²SCAN's step from its k-point to the true top, and the gap of 5.8 eV is DD-RSH-CAM's by our DFT code. DD-RSH-CAM's share of exact exchange falls from 100% at short range to 26% at long range, which is the inverse of the crystal's electronic permittivity, and is half way between at 0.3 Å.", "This Li has no valence electron left to give once the defect's charge is −1, so at +1 the further holes are on the host's atoms. Only the nearest neighbours are listed, so longer bonds may be left out.", "The remaining notes are on the crystal's structure and ground state.", "The gap in r²SCAN is typically 20 to 30% too narrow, by our tests."], "caution": "Some of these results are doubtful; see the notes after them.", "values": {"host_band_gap_eV": 5.78, "stable_charges": [1, 0, -1], "transition_levels": [{"charges": "+1/0", "above_valence_band_eV": 1.63, "below_conduction_band_eV": 4.15}, {"charges": "0/-1", "above_valence_band_eV": 1.74, "below_conduction_band_eV": 4.04}]}, "structure": {"cell": {"a": 7.222, "b": 3.485, "c": 13.917}, "sites": [["Sr", "4c", 0.0912, 0.25, 0.2175], ["Sr", "4c", 0.2196, 0.25, 0.9514], ["Zn", "4c", 0.1121, 0.25, 0.6248], ["O", "4c", 0.0197, 0.25, 0.4], ["O", "4c", 0.1655, 0.25, 0.7667], ["O", "4c", 0.363, 0.25, 0.5711]], "relaxed_in": "r²SCAN", "starting_structure": "a guess, made by putting other elements into another crystal's structure, and relaxing or resizing it with learned potentials"}, "ground_state": {"method": "r²SCAN", "program": "our DFT code", "energy_above_hull_meV_per_atom": 6, "magnetic_order": "none"}, "notes_on_the_results": {"notes": ["As the Fermi level rises through the gap, the defect's charge goes from +1 to 0, then −1. (+1/0) lies 1.63 eV above the valence-band top and 4.15 eV below the conduction-band bottom. (0/−1) lies 1.74 eV above the valence-band top and 4.04 eV below the conduction-band bottom.", "Counting from the valence-band top, the study from r²SCAN's energies, in HSE06's gap of 4.3 eV, has (+1/0) unsettled at 0.03 eV; (0/−1) at 1.00 eV. That puts (0/−1) 3.30 eV below HSE06's conduction-band bottom. That study's energy at a charge of 0 isn't plain r²SCAN's, whose self-interaction tends to spread a carrier. The trapped hole's energy is taken from its orbital, as calculated in the same structure without that carrier.", "At a charge of −1, it has 4 O at 1.95 to 2.11 Å, where Zn had 4 O at 1.96 to 2.02 Å. At a charge of 0, with one unpaired electron and 77% of the atoms' spin on one O, it has 4 O at 1.91 to 2.04 Å, where Zn had 4 O at 1.96 to 2.02 Å. At a charge of +1, it has 4 O at 1.83 to 1.97 Å, where Zn had 4 O at 1.96 to 2.02 Å, and lies 0.6 Å off the site, and one O atom has moved 0.9 Å towards the defect's site, and two O have formed a bond of 1.54 Å.", "At a charge of +1, DD-RSH-CAM leaves a force of 0.9 eV/Å, net of any in the perfect cell, on an atom, so that state might gain up to some tenths of an eV by relaxing. With self-interaction taken out, the study in r²SCAN traps a hole 1.00 eV from the valence-band top, at a charge of 0. Methods can differ by half an eV or more on such a carrier, even on one structure.", "The charge 0 is stable by only 0.06 eV, which is within this method's error, so it may not be stable at all. In the study in r²SCAN, the last hole at a charge of +1 is bound hardly more deeply, if at all, than one that traps itself in the perfect crystal, which gains 0.44 eV with its self-interaction avoided. So it may belong or pass to the host, and that charge may not be stable. In our tests on nine oxides of Zn, Cd or main-group metals, DD-RSH-CAM's gap was always wider than the measured one, by 0.7 eV on average. So this gap may be too wide, and levels may lie nearer one edge or both than is given."]}, "run_times": {"this_property": ["Our DFT code, r²SCAN DFPT permittivity and Born charges with their ground state (24 atoms, 30 k-points, further k-points of its own for the field's response): 26 s on 16 vCPUs (AMD EPYC).", "Our DFT code, RPA@r²SCAN dielectric matrix at one q-point with its ground state (24 atoms, 4 k-points, 1,461 empty bands, 150 eV screening cutoff): 70 s on 16 vCPUs (AMD EPYC).", "Our DFT code, DD-RSH-CAM single point (24 atoms, 24 k-points): 92 s on 16 vCPUs (AMD EPYC).", "Our DFT code, r²SCAN single point (24 atoms, 30 k-points): 18 s on 4 vCPUs (AMD EPYC).", "Our DFT code, HSE06 single point (24 atoms, 24 k-points): 64 s on 16 vCPUs (AMD EPYC).", "Our DFT code, r²SCAN single point with band energies (24 atoms, 72 k-points, bands at 4 k-points): 26 s on 4 vCPUs (AMD EPYC).", "Our DFT code, r²SCAN DFPT Γ-point phonons, permittivity and Born charges with their ground state (24 atoms, 30 k-points, further k-points of its own for the field's response): 78 s on 16 vCPUs (AMD EPYC).", "pydefect, finite-size charge corrections, 17 runs: 2 to 7 s each on 4 vCPUs, summing to 58 s.", "Its runs, timed or not, include those on the perfect crystal, and the semilocal search for the defect's structures."]}}